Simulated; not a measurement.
{"formula": "BaMgSbF", "space_group": "P4/nmm", "property": "band gap under pressure", "method": {"name": "r²SCAN+rVV10, from cells of slightly less and more volume with the shape and atoms relaxed, at 0 K", "program": "dft", "known_error": "In our tests of r²SCAN on nine mostly stiff crystals without moments, the gap's dE/d ln V was on average 1.0 eV from the measured one and its dE/dP 7 meV per GPa, though a soft crystal's error per GPa can be many times that."}, "notes": ["The slopes leave out spin–orbit coupling, which can change them.", "The remaining notes are on the crystal's structure and ground state.", "The gap in r²SCAN+rVV10 is typically 20 to 30% too narrow, by our tests.", "With spin–orbit coupling a gap in r²SCAN+rVV10 is usually too narrow, so it needn't be nearer the real one than the gap without."], "caution": "Some of these results are doubtful; see the notes after them.", "values": {"gap_slope_with_pressure_meV_per_GPa": -4.6, "gap_slope_with_log_volume_eV": 0.2, "least_direct_gap_slope_with_log_volume_eV": 0.2, "hydrostatic_bulk_modulus_GPa": 43.1}, "structure": {"origin_choice": 2, "cell": {"a": 4.596, "c": 9.705}, "sites": [["Ba", "2c", 0.25, 0.25, 0.3616], ["Mg", "2a", 0.75, 0.25, 0], ["Sb", "2c", 0.25, 0.25, 0.8225], ["F", "2b", 0.75, 0.25, 0.5]], "relaxed_in": "r²SCAN+rVV10", "starting_structure": "a calculated one, made by putting other elements into a structure from the Materials Project or the Crystallography Open Database and relaxing it with the learned potential PET-OMat"}, "ground_state": {"method": "r²SCAN+rVV10", "program": "dft", "energy_above_hull_meV_per_atom": 0, "band_gap_eV": 1.54, "band_gap_with_spin_orbit_eV": 1.34, "magnetic_order": "none"}, "notes_on_the_results": {"notes": ["With 2% less and more volume (steps of 0.02 in ln V), and the shape and atoms relaxed, the pressure changes by +0.90 and −0.82 GPa, which is a bulk modulus of 43.1 GPa. Each 1% of volume changes a by 0.23% and c by 0.55%.", "The r²SCAN+rVV10 gap changes by −4 meV when squeezed and by +4 meV when stretched, so dE/d ln V is 0.20 eV and dE/dP is −4.6 meV per GPa.", "The gap stays direct, so the least direct gap has nearly the same slope.", "A slope of under 1 eV in the volume is within the method's error, so even its sign is unsure."]}, "run_times": {"this_property": ["r²SCAN+rVV10 relaxation in a fixed cell, 5 runs (8 atoms, 192 k-points): from 6 s (1 step) to 10 s (4 steps) on 16 vCPUs (AMD EPYC), summing to 39 s.", "r²SCAN+rVV10 single point with band energies, 3 runs (8 atoms, 75 k-points, bands at 30 k-points): 11 s each on 4 vCPUs (AMD EPYC), summing to 33 s.", "Together these used 13 vCPU-minutes."]}}